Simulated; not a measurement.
{"formula": "CsRb2CaCl5", "space_group": "Immm", "property": "refractive index and optical absorption", "method": {"name": "r²SCAN+rVV10 by independent particles, moved to HSE06's gap, without excitons, local fields, phonons or spin–orbit coupling", "program": "dft", "known_error": "In our tests on 54 crystals with direct gaps over 1.2 eV, it missed the refractive index measured below the gap by 3% on average, while Abbe numbers were about a quarter too high, and absorption near the edge was often only half the measured."}, "notes": ["The onsets rest on HSE06's gap, which is too narrow in such halides, and leave out excitons, which lower a real edge and so take back part of that error. In our tests on five, that gap lay from 1.5 eV under the measured edge of absorption to 0.3 above it.", "The remaining notes are on the crystal's structure and ground state.", "The gap of a halide in r²SCAN+rVV10 is typically 25 to 35% too narrow, by our tests."], "structure": {"cell": {"a": 5.22, "b": 7.587, "c": 15.527}, "sites": [["Cs", "2a", 0, 0, 0], ["Rb", "4j", 0.5, 0, 0.2922], ["Ca", "2c", 0.5, 0.5, 0], ["Cl", "2d", 0.5, 0, 0.5], ["Cl", "8l", 0, 0.2464, 0.3728]], "relaxed_in": "r²SCAN+rVV10", "starting_structure": "a calculated one from the Alexandria database"}, "values": {"refractive_index_at_long_wavelengths": 1.58, "electronic_permittivity": 2.51, "refractive_index_at_589_nm": 1.6, "refractive_index_at_589_nm_by_polarisation": {"along a": 1.61, "along b": 1.59, "along c": 1.61}, "birefringence_at_long_wavelengths": 0.011, "birefringence_at_589_nm": 0.011, "abbe_number": 48, "onset_of_direct_absorption_at_1_per_μm_eV": 6.31, "onset_above_band_gap_eV": 0.25, "onset_of_direct_absorption_at_10_per_μm_eV": 7.27, "direct_absorption_at_589_nm_per_μm": 0, "efficiency_of_an_ideal_solar_cell_0.5_μm_thick_by_direct_absorption_percent": 0.0}, "ground_state": {"method": "r²SCAN+rVV10", "program": "dft", "energy_above_hull_meV_per_atom": 24, "magnetic_order": "none"}, "notes_on_the_results": {"notes": ["Every transition is moved up by 0.81 eV, which makes the least direct gap 6.07 eV, as in HSE06. That is also its band gap, to within 0.02 eV.", "The transition across r²SCAN+rVV10's least direct gap, at Γ, is allowed: its Kane energy 2|p|²/m is 1.08 eV, as a mean over polarisations (0.00 along a, 3.3 along b and 0.00 along c). That is summed over the 2 transitions within about 0.03 eV of the lowest.", "Some polarisation reaches 1 per μm at 6.10 eV, and at 6.51 eV all of them do, a spread of 0.41 eV. By axis, it is first reached at 6.51 eV along a, 6.10 eV along b and 6.44 eV along c.", "Up to 13 eV, the mean ε₂, smoothed by 0.1 eV, has peaks of 2.4 at 8.0 eV and 3.2 at 10.0 eV."]}, "run_times": {"this_property": ["HSE06 single point with band energies (9 atoms, 16 k-points, bands at 3 k-points): 6 s on 16 vCPUs (AMD EPYC).", "r²SCAN+rVV10 single point with independent-particle optics (9 atoms, 72 k-points, 36-point k-mesh for the optics, 94 bands, k·p interpolation between the k-points): 56 s on 4 vCPUs (Intel Xeon).", "r²SCAN+rVV10 single point with independent-particle optics (9 atoms, 72 k-points, 1 k-point for the optics, 34 empty bands): 37 s on 4 vCPUs (Intel Xeon).", "Together these used 7.8 vCPU-minutes."]}}